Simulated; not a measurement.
{"film": "RuSi", "face": "CsCl-type RuSi(110)", "precursor": "Ru(EtCp)2", "co_reactants": ["SiCl4", "H2"], "abbreviations": {"EtCpH": "1-ethylcyclopentadiene, C7H10", "EtCp": "ethylcyclopentadienyl, C7H9"}, "about": "A calculated cycle of thermal atomic layer deposition (ALD), in growth on one face of the film itself, so it says nothing of nucleation on another material. Its values are calculated, and use a measurement only where they say so. The precursor and the process may never have been tried, and volatility wasn't calculated. * marks an adsorbed species, (g) a gas and (s) a solid. Formulas show which atoms are joined, and no multiple bonds.", "caveat": "In rev-vdW-DF2's tests of this slab with Cl, CO and an adatom, a finer k-mesh than the energies' moved an energy of adsorption by up to 0.03 eV (1.5%), a wider cell (where the site was the same) by 0.02 eV (1.1%), and more held layers by 0.04 eV (2.2%), where the percentages are of those energies' mean size. The film is taken to be this form of the crystal, though it may grow in another, or be amorphous.", "series": ["Thermal ALD on CsCl-type RuSi(110) with SiCl4 and then H2, in which the metal's precursor changes", "Thermal ALD on CsCl-type RuSi(110) from Ru(EtCp)2, in which the co-reactant changes", "Thermal ALD from Ru(EtCp)2 and SiCl4 and then H2, in which the film or its face changes"], "conditions": "Ru(EtCp)2 at 10 Pa for 2 s, then SiCl4 at 100 Pa for 10 s, then H2 at 100 Pa for 10 s, each followed by 5 s in vacuum.", "method": {"slab": "The slab was cut from the crystal at rev-vdW-DF2's lattice (a = 2.931 Å), and is 6.3 Å thick, with its lowest 50% of atoms held and Ru and Si outermost. In rev-vdW-DF2 it had the lowest surface energy of 8 endings of 5 low-index faces that aren't polar, each in its smallest cell, at chemical potentials midway between those of the film's equilibria with its two neighbouring solids.", "dft": "Plane-wave PAW DFT in our DFT code. Each adsorbed fragment and each step was calculated alone on a slab about 11 to 14 Å wide. Learned potentials proposed poses and paths, and rev-vdW-DF2 gave the structures and the adsorbates' harmonic vibrations. r²SCAN+rVV10, optB88-vdW and RPBE are single points on those. optB88-vdW is close kin to rev-vdW-DF2, so their agreement shows little. RPBE has no dispersion, and can leave a molecule unbound on those structures, which acts as a false barrier to its landing, so its kinetics means little for bulky precursors.", "network": "The steps were listed by rule: the loss of each ligand, the scissions of small fragments, chosen transfers of H and of ligands, and the ways to volatile products. A step outside that list may be faster. A metal complex or silane that any of our cycles doses is taken only in the pose in which it lands, even where a step makes it on the face. Some have a form that is lower by 0.2 to about 2 eV, so such a step can be far too slow. A larger ligand breaks down only by the one or two routes that a rough search with the learned potential PET-MAD found easiest, and takes H in one order. That choice matters: for one Ru precursor, adding other cycles' carbon fragments cut the growth 7 to 600 times, and the precursor's own deposition thousands of times.", "rates": "Harmonic transition-state theory, on the adsorbates' own modes less a saddle's lowest, with those under 50 cm⁻¹ raised to that, and ideal gases with their full entropy. There's no tunnelling, and equivalent paths count once. Diffusion and a molecule's landing in its adsorbed state are assumed to have no barrier. An atom joins or leaves a solid, with no barrier, as a bare adatom. On a flat face a lone one usually lies well above the solid, so the last ligand may leave more easily at a real step or island. A metal atom can also do so with one of the face's O, as at a kink, and in a further run with one halogen. Either can give etching, which may or may not be real. Where DFT's layers of a compound film's own elements, or of Al or Zn, gather into islands, atoms also pass straight between those and the solids, which can speed etching as well as growth, though a step's values are a lone adatom's. Other atoms first have to leave theirs.", "simulation": "Our own mean-field rate equations, with 15 sites a nm² and nothing fitted to measurements, ran from the clean face for up to 100 cycles. Residues can go on building up for thousands, so even a growth that isn't marked as still changing may later fall, or stop. By-products never return, one with a metal, Si or B but no C or H leaves no faster than its vapour pressure in that functional allows (where it isn't also a reactant, and the calculated solids and 100 Pa of O2 can make it up; RPBE's is often many powers of ten above the others', and can give false etching), and the face keeps its structure. In a cycle, residues stay on top and block the face, and a solid that their chemical potentials favour is only noted. The precursor was also run by itself, on the steps that all its cycles on this face share, and once more with its metal's carbides, nitrides, oxides and phosphides free to grow and one atomic layer of the film within reach. Any carbon of its own can also become graphite, with no barrier, in a third such run, and in no other. In those three its own O, and its N except on a nitride, are crowded as its other fragments are. No other solid has a surface of its own, so the model can miss the growth of an oxide that ends a real window. The cycles ended sooner only where they repeated exactly, or were very slow to integrate. Any others are marked as still changing if their deposit varied by over 5% plus 0.005 atoms a nm² in the last 30, unless they swing. A swing's mean can depend on the time steps. The metal and each calculated compound of the film's two elements can grow, with no barrier to nucleation or to mixing, though a bare metal atom reaches a compound only through its pure solid, and one atomic layer of the earlier film can react in each cycle, or in the whole of a reactant's run by itself. Many windows rest on that depth. Si or B that nothing takes up stays adsorbed, so its dose limits itself by assumption. Bare foreign adatoms that are under 1e-20 a site name no solid, unless the face also holds islands of them, or bare carbon chains. A gas whose solids weren't calculated is assumed to have another halide's vapour pressure: RuCl3 takes RuI3's. In rev-vdW-DF2 at 300 °C, 37 pairs of one metal's like chlorides, bromides and iodides, of which at least one was under 100 Pa, differed by a mean 0.8 powers of ten (6% of the free energy of vaporisation), and Mo's and Rh's fluorides by up to 4.", "crowding": "A fragment's binding weakens as in DFT's layers of it, or of one with the same two or more atoms other than H, and steeply beyond the densest, which a small cell can make too sharp for a large ligand. Any other, and NH3, is raised by the layer's spreading pressure times its van der Waals footprint, and if it's volatile by at most its binding. Any attraction in DFT's layers is left out, unless single atoms gather into islands. A gas with a calculated vapour pressure counts as volatile above 1e-4 Pa, a sharp switch that can itself start or stop the growth. Only this cycle's own layers lend their curves, so another cycle on this face may crowd the same fragment differently. A molecule that may lie on top of the layer takes almost no room, so one that evaporates slowly can pile up past a layer. A metal complex's saddle is raised as its reactants are, and any other by the mean of its two sides. There are no hydrogen bonds between unlike species, so NH3 and H2O are hindered too much. In 5678 of our rev-vdW-DF2 calculations of a fragment or a saddle in a layer of another, made after this rule was chosen, the mean rise was 0.52 eV, and 0.80 eV by this rule, whose mean error was 0.50 eV (77% of the rises' mean size). 40% of those layers were of O, CO, Cl or F, and 75% on pure metals. A full layer can jam, since a step's products need their whole size in it, which can give a false lack of growth. Growth can be very sensitive to those sizes: making one residue 7% smaller cut one cycle's a hundredfold, and giving fragments that differ only in H their own sizes, in place of one, moved some onsets by over 200 K, in several functionals alike. The model also assumes that H crowds only H, that bare metal atoms crowd only each other, that a co-reactant's own O, N, halogen, Si, B, Al or Zn species crowd only each other (but for O beside a halide or oxide precursor), and that all the rest crowd each other. In DFT's layers those groups do crowd each other. The assumption stands in for a real layer's defects and for reactions on top of it, so the groups' amounts can add up to more than a real face holds. One further run has a single group. Where a layer was calculated in two cells, and its lone fragment binds more strongly in the wider one than in the narrower, that gain is left out, as is any smaller repulsion."}, "checks_against_measurements": ["This model missed our pass mark against published processes (70% of each outcome right, and temperatures within 50 K, better than guessing their median and 75% in order). So did an earlier version, whose cases guided its changes. It ran at its own doses, on flat faces, and is fitted to no case, but wasn't built blind to any. Growth counted, self-limited or not, at any temperature that the paper tried, unless one foreign solid stayed favoured. The figures are rev-vdW-DF2's. Its new cases are too few for a pass. Of 6 processes that grew the metal, it grew it in 3, but all of those are just old cases with one more dose. In 6 that grew an oxide or a nitride, it grew no metal, but nothing else either. For 7 precursors, its temperatures of decomposition were a mean 219 K from the published ones (42% of the absolute temperature; +162 K with its sign), or 120 K (23%; +40 K) if their carbon can become graphite, against 85 K for guessing their median. Many of the published ones are only upper bounds, and one is disputed. On the old cases, which are no test of the changes, it grew the metal in 19 of the 24 that did (RPBE in 4, and rev-vdW-DF2 in 2 if every adsorbate crowds every other), and wrongly in 3 of the 11 that didn't. It was off by 78 K (16%; +58 K) in 18 lowest reported temperatures of growth, against 47 K for guessing, and by 267 K (50%; +255 K) in 8 of decomposition, or 126 K (24%; +37 K) with graphite, against 86 K. Temperatures outside 50 to 650 °C count as those ends, and without graphite 9 of the 15 precursors didn't decompose below 650 °C. Most of the processes that grew the metal burn the ligands of Ru, Rh or Ir, and none confirms the model's growth from a chloride, or of a silicide or an aluminide.", "Against the tabulated enthalpies of 26 whole reactions of 12 precursors (halides, carbonyls and RuO₄), for each molecule of precursor, the mean absolute error was 1.57 eV (47% of the mean size) in rev-vdW-DF2, 1.59 (47%) in r²SCAN+rVV10, 1.94 (57%) in optB88-vdW and 1.76 (52%) in RPBE. Every one was too far uphill in every method, so the methods' spread doesn't show this error. VASP repeated three of them in all but RPBE, and was a further 0.05 to 0.36 eV uphill (2% to 13% of the error). In rev-vdW-DF2, 93 differences between them of over 0.3 eV (5.1 on average) were 15% off, and 95% had the right sign. So rev-vdW-DF2 missed our pass mark (0.5 eV and 15%). For 3 that burn two precursors' ligands, the mean absolute error was 5.53 eV (8.9% of the mean size) in rev-vdW-DF2, 4.46 (7.1%) in r²SCAN+rVV10, 5.67 (9.1%) in optB88-vdW and 4.88 (7.8%) in RPBE. So rev-vdW-DF2 missed our pass mark (the same).", "Against 15 barriers of small molecules on Ru, Rh, Ir and NiAl, derived from measurements (three are those of functionals that match molecular beams, one of them RPBE), the mean absolute error was 0.41 eV (46% of the mean size) in rev-vdW-DF2, 0.50 (55%) in r²SCAN+rVV10, 0.35 (39%) in optB88-vdW and 0.16 (18%) in RPBE. On average rev-vdW-DF2 put the 7 from the gas 0.56 eV (77%) too low, the 5 splittings on the surface 0.29 eV (31%) too low and the 3 recombinations 0.28 eV (22%) too high. In rev-vdW-DF2, 29 differences between them of over 0.2 eV (0.87 on average) were 58% off, and 86% had the right sign. So rev-vdW-DF2 missed our pass mark (0.2 eV and 25%, with differences under 50% off and 85% right in sign). RPBE met it. Trends between faces are barely tested. No measured case had a halogen, a precursor or a large ligand, or was on Mo or a silicide.", "Against 9 binding energies of H, O and small molecules on Ru, Rh and Ir, derived from measurements, the mean absolute error was 0.33 eV (29% of the mean size) in rev-vdW-DF2, 0.49 (43%) in r²SCAN+rVV10, 0.33 (29%) in optB88-vdW and 0.29 (25%) in RPBE. In rev-vdW-DF2, all of them were too strong. RPBE's error is mostly that of NH₃ and two alkanes, which it binds too weakly or not at all. In rev-vdW-DF2, 7 differences between them of over 0.2 eV (0.61 on average) were 25% off, and 100% had the right sign. So rev-vdW-DF2 missed our pass mark (0.2 eV and 25%, with differences under 50% off and 85% right in sign). Trends between faces are barely tested. No measured case had a halogen, a precursor or a large ligand, or was on Mo or a compound."], "this_network": {"fragments": 78, "steps": {"with a saddle": 98, "with an estimated top": 3, "dropped, since a fragment of theirs falls apart by itself": 1}, "layers": 13}, "how_steps_are_given": "Each functional's list is the reaction energy and the barrier (electronic, in eV), and log10 of the rate constant per second at 200, 300 and 400 °C. All are for the bare face, and count from reactants that lie apart, so crowding changes them. A rate is the constant times each reactant's coverage, and a landing's is for one site at its dose's pressure. The bonds and the prefactor are rev-vdW-DF2's, and the prefactor goes with the electronic barrier at 300 °C. The lists of fastest steps rank only scissions, chosen transfers and desorption, and not additions or most other reverse steps, which may be faster.", "cycle": {"simulation": "rev-vdW-DF2's at 400 °C", "outcome": "self-limited growth, with solid C favoured", "its last cycle's balance for each Ru atom, to two figures, without traces but with side reactions, which an endless supply of gas can make huge": "Ru(EtCp)2(g) + 5.9 SiCl4(g) + 10 H2(g) → 0.19 Ru2Si3(s) + 0.62 RuSi(s) + 1.3 cyclo[C(CHCH3)CHCHCHCH](g) + 4.7 SiCl2(g) + 1.3 C2H4(g) + 2 CH4(g) + 14 HCl(g)", "route": "One closed route along that cycle's net flows, for one unit of RuSi. Others run beside it, so its net reaction needn't be the balance.", "net": {"reaction": "Ru(EtCp)2(g) + SiCl4(g) + H2(g) → RuSi(s) + 2 cyclo[C(CHCH3)CHCHCHCH](g) + 4 HCl(g)", "electronic energy, and free energy at 200, 300 and 400 °C with each gas at 1 bar, in eV": {"rev-vdW-DF2": [4.2, 1.47, 0.96, 0.46], "r²SCAN+rVV10": [4.66, 1.92, 1.42, 0.91], "optB88-vdW": [4.43, 1.69, 1.19, 0.68], "RPBE": [3.61, 0.88, 0.37, -0.13]}, "agreement": "The functionals agree on the sign at 300 °C, where they differ by up to 1.05 eV, or 107% of its mean size.", "by_other_methods": {"about": "Enthalpy at 298 K, partly from measurement. The gases and the solid's free atoms are in each method, in Gaussians, with rev-vdW-DF2's vibrations. The atoms condense by their elements' measured enthalpies of sublimation (CRC Handbook, 2000), and a compound forms from its elements in rev-vdW-DF2. It has no spin–orbit coupling, whose lowering of a heavy atom would put deposition further downhill. No rate or simulation uses it. Against the tabulated enthalpies of 12 reductions of gaseous halides and oxides by H₂, the mean absolute error was 0.46 eV (20% of the mean size) in ωB97M-V, 0.55 (23%) in ωB97M(2) and 0.35 (15%) in CCSD(T). So ωB97M-V missed our pass mark (0.5 eV and 15%). On the 26 reactions by which the slabs' methods were checked, the mean absolute error was 0.72 eV (21% of the mean size) in ωB97M-V, 0.85 (25%) in ωB97M(2) and 0.32 (9.4%) in CCSD(T). On the 3 that burn ligands, the mean absolute error was 1.68 eV (2.7% of the mean size) in ωB97M-V, 1.68 (2.7%) in ωB97M(2) and 0.32 (2.1%) in CCSD(T) (on the 1 that gave a value). No scored case had Rh or Ir.", "enthalpy_at_25_°C_eV": {"CCSD(T)": 4.43, "ωB97M-V": 4.39, "ωB97M(2)": 5.0}}}, "doses": [{"dose": "Ru(EtCp)2", "sum": "Ru2Si3(s) + Ru(EtCp)2(g) → 3 RuSi(s) + 2 cyclo[C(CHCH3)CHCHCHCH](g) + H2(g)", "steps": [{"step": "Ru(EtCp)2(g) → Ru(EtCp)2*", "rev-vdW-DF2": [-0.9, 0.0, 3.7, 3.6, 3.6], "r²SCAN+rVV10": [-1.07, 0.0, 3.7, 3.6, 3.6], "optB88-vdW": [-1.03, 0.0, 3.7, 3.6, 3.6], "RPBE": [0.54, 0.54, -7.1, -5.9, -5.0]}, {"step": "Ru(EtCp)2* → Ru(cyclo[C(CHCH3)CHCHCHCH])(EtCp)* + H*", "rev-vdW-DF2": [0.26, 0.84, 4.8, 6.1, 7.0], "r²SCAN+rVV10": [0.27, 0.87, 4.5, 5.8, 6.8], "optB88-vdW": [0.39, 0.94, 3.6, 5.2, 6.2], "RPBE": [1.62, 1.62, -2.6, 0.1, 2.0], "bonds_at_the_saddle": "C–H 1.72 Å", "log10_prefactor": 13.4}, {"step": "Ru(cyclo[C(CHCH3)CHCHCHCH])(EtCp)* → Ru(EtCp)* + cyclo[C(CHCH3)CHCHCHCH]*", "rev-vdW-DF2": [-0.86, 0.19, 10.8, 11.2, 11.5], "r²SCAN+rVV10": [-0.87, 0.25, 10.2, 10.8, 11.1], "optB88-vdW": [-0.84, 0.15, 11.3, 11.7, 11.9], "RPBE": [-1.28, 0.05, 12.3, 12.5, 12.6], "bonds_at_the_saddle": "Ru–C 2.90 Å", "log10_prefactor": 13.0}, {"step": "Ru(EtCp)* → Ru(cyclo[C(CHCH3)CHCHCHCH])* + H*", "rev-vdW-DF2": [0.49, 1.09, 2.7, 4.5, 5.7], "r²SCAN+rVV10": [0.53, 1.19, 1.7, 3.6, 5.0], "optB88-vdW": [0.59, 1.11, 2.5, 4.3, 5.6], "RPBE": [0.88, 1.28, 0.7, 2.8, 4.3], "bonds_at_the_saddle": "C–H 1.94 Å", "log10_prefactor": 14.1}, {"step": "Ru(cyclo[C(CHCH3)CHCHCHCH])* → Ru* + cyclo[C(CHCH3)CHCHCHCH]*", "rev-vdW-DF2": [1.42, 2.03, -7.8, -4.1, -1.5], "r²SCAN+rVV10": [1.38, 2.04, -8.0, -4.2, -1.6], "optB88-vdW": [1.38, 1.94, -6.9, -3.4, -0.9], "RPBE": [1.5, 2.21, -9.8, -5.7, -2.9], "bonds_at_the_saddle": "Ru–C 2.86 Å", "log10_prefactor": 13.7}, {"step": "cyclo[C(CHCH3)CHCHCHCH]* → cyclo[C(CHCH3)CHCHCHCH](g)", "times": "2", "rev-vdW-DF2": [1.72, 1.72, 0.8, 3.8, 5.9], "r²SCAN+rVV10": [1.85, 1.85, -0.6, 2.7, 5.0], "optB88-vdW": [1.61, 1.61, 2.0, 4.8, 6.7], "RPBE": [0.13, 0.13, 13.0, 13.1, 13.1], "log10_prefactor": 18.9}, {"step": "2 H* → H2*", "rev-vdW-DF2": [0.1, 0.2, 10.9, 11.2, 11.5], "r²SCAN+rVV10": [0.07, 0.17, 11.2, 11.5, 11.7], "optB88-vdW": [0.12, 0.24, 10.4, 10.8, 11.2], "RPBE": [0.05, 0.16, 11.3, 11.6, 11.8], "bonds_at_the_saddle": "H–H 1.32 Å", "log10_prefactor": 12.9}, {"step": "H2* → H2(g)", "rev-vdW-DF2": [0.35, 0.35, 11.5, 12.1, 12.4], "r²SCAN+rVV10": [10.1, 10.9, 11.4], "optB88-vdW": [0.26, 0.26, 12.5, 12.8, 13.1], "RPBE": [0.13, 0.13, 13.0, 13.1, 13.1], "log10_prefactor": 15.1}, {"step": "Ru* → Ru(s)", "reaction_energy_eV": {"rev-vdW-DF2": -1.86, "r²SCAN+rVV10": -1.65, "optB88-vdW": -1.77, "RPBE": -1.63}}, {"step": "Ru2Si3(s) → 2 RuSi(s) + Si*", "times": "3/2", "reaction_energy_eV": {"rev-vdW-DF2": 0.74, "r²SCAN+rVV10": 0.75, "optB88-vdW": 0.87, "RPBE": 0.83}}, {"step": "2/3 Ru(s) + Si* → 1/3 Ru2Si3(s)", "times": "3/2", "reaction_energy_eV": {"rev-vdW-DF2": -1.12, "r²SCAN+rVV10": -1.31, "optB88-vdW": -1.09, "RPBE": -1.26}}]}, {"dose": "SiCl4", "sum": "SiCl4(g) → SiCl3* + Cl*", "steps": [{"step": "SiCl4(g) → SiCl4*", "rev-vdW-DF2": [-0.42, 0.0, 4.8, 4.8, 4.7], "r²SCAN+rVV10": [-0.52, 0.0, 4.8, 4.8, 4.7], "optB88-vdW": [-0.51, 0.0, 4.8, 4.8, 4.7], "RPBE": [0.4, 0.4, -2.8, -1.8, -1.0]}, {"step": "SiCl4* → SiCl3* + Cl*", "note": "Its top is the highest of several saddles.", "rev-vdW-DF2": [-1.08, 0.64, 5.7, 6.9, 7.7], "r²SCAN+rVV10": [-1.01, 0.72, 4.8, 6.1, 7.1], "optB88-vdW": [-0.97, 0.72, 4.8, 6.1, 7.0], "RPBE": [-0.61, 1.11, 0.7, 2.7, 4.1], "bonds_at_the_saddle": "Si–Cl 2.15 Å", "log10_prefactor": 12.5}]}, {"dose": "H2", "sum": "2 RuSi(s) + SiCl3* + 2 H2(g) + Cl* → Ru2Si3(s) + 4 HCl(g)", "steps": [{"step": "SiCl3* → SiCl2* + Cl*", "rev-vdW-DF2": [0.38, 0.8, 4.7, 6.2, 7.2], "r²SCAN+rVV10": [0.47, 0.9, 3.7, 5.3, 6.5], "optB88-vdW": [0.44, 0.8, 4.7, 6.2, 7.3], "RPBE": [0.43, 0.81, 4.7, 6.2, 7.2], "bonds_at_the_saddle": "Si–Cl 4.38 Å", "log10_prefactor": 13.2}, {"step": "SiCl2* → SiCl* + Cl*", "rev-vdW-DF2": [0.42, 0.55, 6.7, 7.8, 8.5], "r²SCAN+rVV10": [0.42, 0.59, 6.4, 7.5, 8.2], "optB88-vdW": [0.49, 0.58, 6.4, 7.5, 8.2], "RPBE": [0.52, 0.65, 5.6, 6.9, 7.7], "bonds_at_the_saddle": "Si–Cl 2.58 Å", "log10_prefactor": 12.6}, {"step": "H2(g) → H2*", "times": "2", "rev-vdW-DF2": [-0.35, 0.0, 5.8, 5.7, 5.7], "r²SCAN+rVV10": [0.0, 5.8, 5.7, 5.7], "optB88-vdW": [-0.26, 0.0, 5.8, 5.7, 5.7], "RPBE": [-0.13, 0.0, 4.9, 4.8, 4.8]}, {"step": "SiCl* → Cl* + Si*", "rev-vdW-DF2": [0.71, 0.82, 3.9, 5.4, 6.5], "r²SCAN+rVV10": [0.86, 0.99, 2.1, 4.0, 5.2], "optB88-vdW": [0.72, 0.79, 4.2, 5.7, 6.7], "RPBE": [1.0, 1.05, 1.4, 3.4, 4.7], "bonds_at_the_saddle": "Si–Cl 2.49 Å", "log10_prefactor": 12.6}, {"step": "H2* → 2 H*", "times": "2", "rev-vdW-DF2": [-0.1, 0.09, 12.7, 12.8, 12.8], "r²SCAN+rVV10": [-0.07, 0.09, 12.7, 12.8, 12.8], "optB88-vdW": [-0.12, 0.12, 12.4, 12.5, 12.6], "RPBE": [-0.05, 0.1, 12.6, 12.7, 12.8], "bonds_at_the_saddle": "H–H 1.32 Å", "log10_prefactor": 13.6}, {"step": "Cl* + H* → HCl*", "times": "4", "rev-vdW-DF2": [0.74, 0.8, 4.9, 6.3, 7.3], "r²SCAN+rVV10": [0.75, 0.88, 4.0, 5.6, 6.6], "optB88-vdW": [0.72, 0.8, 4.8, 6.2, 7.2], "RPBE": [0.59, 0.74, 5.5, 6.8, 7.7], "bonds_at_the_saddle": "Cl–H 1.51 Å", "log10_prefactor": 13.3}, {"step": "HCl* → HCl(g)", "times": "4", "rev-vdW-DF2": [0.25, 0.25, 11.9, 12.2, 12.4], "r²SCAN+rVV10": [0.33, 0.33, 11.1, 11.6, 11.9], "optB88-vdW": [0.25, 0.25, 11.9, 12.2, 12.4], "RPBE": [-0.18, 0.0, 13.0, 13.1, 13.1], "log10_prefactor": 14.5}, {"step": "2 RuSi(s) + Si* → Ru2Si3(s)", "reaction_energy_eV": {"rev-vdW-DF2": -0.74, "r²SCAN+rVV10": -0.75, "optB88-vdW": -0.87, "RPBE": -0.83}}]}]}, "competing_reactions": {"fastest_steps_of_each_reactant_and_ligand": {"Ru(EtCp)2*": [{"step": "Ru(EtCp)2* → Ru(EtCp)2(g)", "rev-vdW-DF2": [0.9, 0.9, 8.4, 10.0, 11.0], "r²SCAN+rVV10": [1.07, 1.07, 6.7, 8.5, 9.8], "optB88-vdW": [1.03, 1.03, 7.1, 8.9, 10.1], "RPBE": [-0.54, 0.0, 13.0, 13.1, 13.1], "log10_prefactor": 17.9}, {"step": "Ru(EtCp)2* + H* → Ru(EtCp)* + EtCpH*", "note": "Its top isn't a converged saddle, but is held where a learned potential's was.", "rev-vdW-DF2": [-1.05, 7.2, 8.0, 8.7], "r²SCAN+rVV10": [-1.1, 0.58, 6.1, 7.2, 7.9], "optB88-vdW": [-0.94, 0.41, 7.9, 8.6, 9.2], "RPBE": [-0.2, 0.36, 8.5, 9.1, 9.6], "log10_prefactor": 12.2}, {"step": "Ru(EtCp)2* → Ru(cyclo[C(CHCH3)CHCHCHCH])(EtCp)* + H*", "values": "as above"}], "SiCl4*": [{"step": "SiCl4* → SiCl4(g)", "rev-vdW-DF2": [0.42, 0.42, 11.8, 12.4, 12.8], "r²SCAN+rVV10": [0.52, 0.52, 10.7, 11.4, 11.9], "optB88-vdW": [0.51, 0.51, 10.8, 11.6, 12.1], "RPBE": [-0.4, 0.0, 13.0, 13.1, 13.1], "log10_prefactor": 16.0}, {"step": "SiCl4* → SiCl3* + Cl*", "values": "as above"}], "H2*": [{"step": "H2* → 2 H*", "values": "as above"}, {"step": "H2* → H2(g)", "values": "as above"}], "(EtCp)*": [{"step": "(EtCp)* → cyclo[C(CHCH3)CHCHCHCH]* + H*", "rev-vdW-DF2": [0.29, 0.56, 8.8, 9.7, 10.3], "r²SCAN+rVV10": [0.32, 0.62, 8.3, 9.2, 9.9], "optB88-vdW": [0.29, 0.56, 8.9, 9.7, 10.3], "RPBE": [0.25, 0.57, 8.8, 9.6, 10.2], "bonds_at_the_saddle": "C–H 1.67 Å", "log10_prefactor": 14.6}]}, "the_precursor_alone": {"about": "One dose and purge of the precursor on the clean face at 400 °C, in rev-vdW-DF2's simulation.", "gases_given_off_less_taken_up_per_nm2": {"H2(g)": 2.1, "Ru(EtCp)2(g)": -0.72, "cyclo[C(CHCH3)CHCHCHCH](g)": 0.065}, "left_on_each_nm2": {"Ru(cyclo[C(CHCH3)CHCHCHCH])*": 0.6, "cyclo[C(CCH2)CCHCHCH]*": 0.59, "C*": 0.14, "C2*": 0.12, "CCHCHCHC*": 0.1, "cyclo[CCCHCHCH]*": 0.076}, "one_of_its_routes": "Ru(EtCp)2(g) → Ru(cyclo[C(CHCH3)CHCHCHCH])* + cyclo[C(CCH2)CCHCHCH]* + 5/2 H2(g)", "steps": [{"step": "Ru(EtCp)2(g) → Ru(EtCp)2*", "values": "as above"}, {"step": "Ru(EtCp)2* → Ru(cyclo[C(CHCH3)CHCHCHCH])(EtCp)* + H*", "values": "as above"}, {"step": "Ru(cyclo[C(CHCH3)CHCHCHCH])(EtCp)* → Ru(EtCp)* + cyclo[C(CHCH3)CHCHCHCH]*", "values": "as above"}, {"step": "Ru(EtCp)* → Ru(cyclo[C(CHCH3)CHCHCHCH])* + H*", "values": "as above"}, {"step": "cyclo[C(CHCH3)CHCHCHCH]* → cyclo[C(CHCH2)CHCHCHCH]* + H*", "rev-vdW-DF2": [0.15, 0.83, 5.1, 6.4, 7.4], "r²SCAN+rVV10": [0.16, 0.86, 4.8, 6.2, 7.1], "optB88-vdW": [0.2, 0.91, 4.2, 5.7, 6.7], "RPBE": [0.44, 1.08, 2.4, 4.2, 5.5], "bonds_at_the_saddle": "C–H 1.68 Å", "log10_prefactor": 13.7}, {"step": "cyclo[C(CHCH2)CHCHCHCH]* → cyclo[C(CCH2)CHCHCHCH]* + H*", "rev-vdW-DF2": [0.42, 1.26, 1.3, 3.4, 4.9], "r²SCAN+rVV10": [0.32, 1.33, 0.6, 2.8, 4.4], "optB88-vdW": [0.56, 1.44, -0.6, 1.8, 3.5], "RPBE": [0.7, 1.46, -0.8, 1.6, 3.4], "bonds_at_the_saddle": "C–H 1.74 Å", "log10_prefactor": 14.5}, {"step": "cyclo[C(CCH2)CHCHCHCH]* → cyclo[C(CCH2)CCHCHCH]* + H*", "rev-vdW-DF2": [-0.07, 0.93, 5.1, 6.7, 7.8], "r²SCAN+rVV10": [-0.1, 1.05, 3.9, 5.7, 6.9], "optB88-vdW": [-0.15, 0.91, 5.4, 6.9, 8.0], "RPBE": [-0.15, 0.79, 6.6, 7.9, 8.8], "bonds_at_the_saddle": "C–H 1.67 Å", "log10_prefactor": 14.9}, {"step": "2 H* → H2*", "times": "5/2", "values": "as above"}, {"step": "H2* → H2(g)", "times": "5/2", "values": "as above"}]}, "by_thermodynamics": {"about": "Each reactant's most favourable overall reaction by itself or with the film, whatever its rate, among the calculated solids and this network's gases, by rev-vdW-DF2's free energy at 300 °C.", "Ru(EtCp)2": {"reaction": "Ru(EtCp)2(g) → Ru(s) + 19/2 C(s) + 9/2 CH4(g)", "electronic energy, and free energy at 200, 300 and 400 °C with each gas at 1 bar, in eV": {"rev-vdW-DF2": [-4.77, -7.06, -7.48, -7.89], "r²SCAN+rVV10": [-4.83, -7.13, -7.55, -7.95], "optB88-vdW": [-4.96, -7.26, -7.68, -8.08], "RPBE": [-3.83, -6.12, -6.54, -6.95]}, "agreement": "The functionals agree on the sign at 300 °C, where they differ by up to 1.14 eV, or 16% of its mean size."}, "SiCl4": "none", "H2": "none"}, "decomposition_in_the_gas": {"method": "Single points in Gaussian bases in our DFT code, on PBE0-D3(BJ) structures, for the single steps that a search with the learned potential OrbMol-v2 found likeliest. Saddles have transition-state theory's rates, and bonds that break without one a ceiling, from rejoining at every collision. The rates are for 10 Pa of the vapour in 100 Pa of N2, and are forward ones alone, so less is lost where the products rejoin. Surfaces, chains and routes of several steps aren't counted, and can be far faster. Against 5 measured rates of silanes' and aluminium alkyls' eliminations at high pressure, the rates were off by a mean factor of 18.1 in ωB97M-V, 19.8 in PBE0-D3(BJ) and 86.0 in r²SCAN-D4. As free-energy barriers, in ωB97M-V, 8 differences between them of over 0.2 eV (0.68 on average) were 29% off, and 100% had the right sign. So ωB97M-V missed our pass mark (tenfold, with differences under 50% off and 85% right in sign). No transition metal's rate was checked, nor the slowing at low pressure. These rates aren't in the simulation.", "Ru(EtCp)2": {"fastest_at_400_°C": "Ru(EtCp)2 → Ru(cyclo[C(CH2)CHCHCHCH])(EtCp) + CH3", "log10 of a ceiling on the calculated channels' forward rate per second at 200, 300 and 400 °C": {"ωB97M-V": [-18.3, -11.7, -7.0], "PBE0-D3(BJ)": [-16.8, -10.4, -5.9], "r²SCAN-D4": [-13.3, -7.5, -3.5], "ωB97M(2)": [-18.6, -11.9, -7.2], "CCSD(T)": [-17.8, -11.2, -6.6]}}, "SiCl4": {"fastest_at_400_°C": "SiCl4 → SiCl3 + Cl", "log10 of a ceiling on the calculated channels' forward rate per second at 200, 300 and 400 °C": {"ωB97M-V": [-33.7, -25.2, -19.3], "PBE0-D3(BJ)": [-31.8, -23.6, -18.0], "r²SCAN-D4": [-31.6, -23.5, -17.9], "ωB97M(2)": [-33.3, -24.9, -19.1], "CCSD(T)": [-32.7, -24.4, -18.6]}}, "H2": {"fastest_at_400_°C": "H2 → 2 H", "log10 of a ceiling on the calculated channels' forward rate per second at 200, 300 and 400 °C": {"ωB97M-V": [-39.8, -31.6, -25.8], "PBE0-D3(BJ)": [-38.0, -30.1, -24.5], "r²SCAN-D4": [-39.4, -31.3, -25.6], "ωB97M(2)": [-39.8, -31.6, -25.8], "CCSD(T)": [-40.2, -31.9, -26.1]}}}}, "simulated_growth": {"about": "Simulated every 25 °C. Growth is the metal's atoms a nm² in the last cycle, and counts from 0.15. It's unlimited, as in chemical vapour deposition, if it's over 30 or if a dose of the precursor by itself still deposits over a quarter as much after 200 to 1,900 s of it, on the shared steps, which lack any traps or routes that this cycle's add. That deposit may then still be changing, by tenfold or more. What one reactant deposits otherwise is named at about that share, and etching is a net loss of the metal. Such rates assume an endless supply of gas. Self-limited growth needn't be saturated, since the cycle may clear the residues that stop a reactant by itself. A window is where growth is self-limited, the metal's share of the deposit is within 9 at.% of the film's, the precursor doesn't go on depositing with its residues, and no foreign solid is named. One is named only if it's favoured at the end of every dose (in unlimited growth, of the precursor's), among the elements and the incomplete set of compounds, nearly all binary, that were calculated. The face also has to hold over one atom a nm² of each of its foreign elements, even if only in whole ligands, so a solid may be favoured within a window too. Of several, the one that gains most for each of its atoms is named, though another may be more stable. All four functionals put every checked deposition from a halide, a carbonyl or RuO4 too far uphill, by about half of its enthalpy's mean size, so a lack of growth, or etching, may be false even where they agree.", "doubt": "At 475 °C in rev-vdW-DF2; 475 °C in r²SCAN+rVV10 the deposit's ratio of Si to Ru is over an eighth off 1, so some or all of it is another silicide or the metal, though it counts as RuSi. Any metal from the precursor by itself grows at this compound face's rates, though it would soon cover the face, so such growth may be false. The precursor's carbon has no sink in the model's main runs, so any that stays shuts the face, and limits the growth by assumption. A lack of deposition by the precursor alone, or a window's upper end, is therefore no sign that it's stable. In the other limit, if its carbon can also become graphite with no barrier, which may be too easy, the precursor alone first goes on depositing at 400 °C in rev-vdW-DF2. Only bare C atoms and chains become graphite, so any other fragments can jam the face, and delay that by over 100 K. ", "rev-vdW-DF2": {"outcomes": {"50 to 100 °C": "no growth of RuSi", "125 to 325 °C": "no growth of RuSi, with solid SiC favoured", "350 °C": "no growth of RuSi, with solid C favoured", "375 °C": "self-limited growth, off the film's composition, with solid C favoured", "400 °C": "self-limited growth, with solid C favoured", "425 to 475 °C": "self-limited growth", "500 to 650 °C": "self-limited growth, off the film's composition"}, "°C": [100, 150, 200, 250, 300, 350, 400], "Ru in a cycle": [0, 0, 0, 0, 0, 0.069, 0.43], "Si in a cycle": [0, 0, 0, 0, 0.0065, 0.1, 0.51], "Ru from the precursor alone, with no sink for its carbon": [0, 0, 0, 0, 0, 0.011, 0.0063], "Ru from the precursor alone, if its residues can form solids, and its carbon graphite, with no barrier": [0, 0, 0, 0, 0, 0.014, 0.2], "still_changing_in_the_last_cycle": "100 °C", "C left in broken ligands by its first dose": [9.8, 12, 12, 12, 11, 11, 9.6], "at_350_°C_where_the_cycles_give_no_growth": {"left_on_each_nm2": {"Si*": 12, "Ru(cyclo[C(CHCH3)CHCHCHCH])*": 1.3, "cyclo[C(CCH2)CCHCHCH]*": 0.053}, "most_limiting_step": "Ru(cyclo[C(CHCH3)CHCHCHCH])* → Ru* + cyclo[C(CHCH3)CHCHCHCH]*, in the dose and purge of SiCl4. Its barrier on the bare face is 2.03 eV. Made ten times faster both ways, it raises the growth a few cycles later from 0.069 to 0.28, the most of 25 tried that pile up no residue. Over the last 20 of 200 more cycles the mean growth is 0.28 with that haste, and 0.069 without. It makes a bare adatom, which real growth may not need."}}, "r²SCAN+rVV10": {"outcomes": {"50 to 125 °C": "no growth of RuSi", "150 to 350 °C": "no growth of RuSi, with solid SiC favoured", "375 to 425 °C": "self-limited growth, off the film's composition, with solid SiC favoured", "450 °C": "self-limited growth, off the film's composition", "475 to 600 °C": "self-limited growth", "625 to 650 °C": "self-limited growth, off the film's composition"}, "°C": [100, 150, 200, 250, 300, 350, 400], "Ru in a cycle": [0, 0, 0, 0, 0, 0.074, 0.42], "Si in a cycle": [0, 0, 0, 0, 0.0054, 0.11, 0.64], "Ru from the precursor alone, with no sink for its carbon": [0, 0, 0, 0, 0, 0.0098, 0.013], "Ru from the precursor alone, if its residues can form solids, and its carbon graphite, with no barrier": [0, 0, 0, 0, 0, 0.011, 0.065], "still_changing_in_the_last_cycle": "100 °C", "C left in broken ligands by its first dose": [8.5, 9.8, 15, 15, 15, 14, 14], "at_350_°C_where_the_cycles_give_no_growth": {"left_on_each_nm2": {"Si*": 12, "Ru(cyclo[C(CHCH3)CHCHCHCH])*": 1.8, "cyclo[C(CCH2)CCHCHCH]*": 0.18}, "most_limiting_step": "Ru(cyclo[C(CHCH3)CHCHCHCH])* → Ru* + cyclo[C(CHCH3)CHCHCHCH]*, in the dose and purge of SiCl4. Its barrier on the bare face is 2.04 eV. Made ten times faster both ways, it raises the growth a few cycles later from 0.074 to 0.25, the most of 23 tried that pile up no residue. Over the last 20 of 200 more cycles the mean growth is 0.24 with that haste, and 0.074 without. It makes a bare adatom, which real growth may not need."}}, "optB88-vdW": {"outcomes": {"50 to 150 °C": "no growth of RuSi", "175 to 325 °C": "no growth of RuSi, with solid SiC favoured", "350 to 375 °C": "self-limited growth, off the film's composition, with solid C favoured", "400 °C": "self-limited growth, with solid C favoured", "425 °C": "self-limited growth, off the film's composition, with solid C favoured", "450 to 650 °C": "self-limited growth, off the film's composition"}, "°C": [100, 150, 200, 250, 300, 350, 400], "Ru in a cycle": [0, 0, 0, 0, 0.019, 0.17, 0.67], "Si in a cycle": [0.024, 0, 0, 0, 0.028, 0.26, 0.73], "Ru from the precursor alone, with no sink for its carbon": [0, 0, 0, 0, 0, 0.023, 0.017], "Ru from the precursor alone, if its residues can form solids, and its carbon graphite, with no barrier": [0, 0, 0, 0, 0, 0.042, 0.62], "C left in broken ligands by its first dose": [8.5, 10, 11, 12, 11, 10, 6.9], "at_325_°C_where_the_cycles_give_no_growth": {"left_on_each_nm2": {"Si*": 12, "Ru(cyclo[C(CHCH3)CHCHCHCH])*": 1.0, "cyclo[C(CCH2)CCHCHCH]*": 0.64}, "most_limiting_step": "Ru(cyclo[C(CHCH3)CHCHCHCH])* → Ru* + cyclo[C(CHCH3)CHCHCHCH]*, in the dose and purge of SiCl4. Its barrier on the bare face is 1.94 eV. Made ten times faster both ways, it raises the growth a few cycles later from 0.063 to 0.16, the most of 15 tried that pile up no residue. Over the last 20 of 200 more cycles the mean growth is 0.13 with that haste, and 0.063 without. It makes a bare adatom, which real growth may not need."}}, "RPBE": {"outcomes": {"50 to 650 °C": "no growth of RuSi"}, "°C": [100, 150, 200, 250, 300, 350, 400], "Ru in a cycle": [0, 0, 0, 0, 0, 0, 0], "Si in a cycle": [0, 0, 0, 0, 0, 0, 0], "Ru from the precursor alone, with no sink for its carbon": [0, 0, 0, 0, 0, 0, 0], "Ru from the precursor alone, if its residues can form solids, and its carbon graphite, with no barrier": [0, 0, 0, 0, 0, 0, 0], "C left in broken ligands by its first dose": [0, 0, 0, 0, 0, 0, 0], "at_400_°C_where_the_cycles_give_no_growth": {"left_on_each_nm2": {}}}, "rev-vdW-DF2, if every adsorbate crowds every other": {"50 to 125 °C": "no growth of RuSi", "150 to 175 °C": "no growth of RuSi, with solid C favoured", "200 to 350 °C": "no growth of RuSi, with solid SiC favoured", "375 °C": "self-limited growth, off the film's composition, with solid C favoured", "400 °C": "self-limited growth, with solid C favoured", "425 to 450 °C": "self-limited growth", "475 to 650 °C": "self-limited growth, off the film's composition"}, "rev-vdW-DF2, if a metal atom can join or leave the film with one halogen, as at a kink": {"50 to 100 °C": "no growth of RuSi", "125 to 325 °C": "no growth of RuSi, with solid SiC favoured", "350 °C": "no growth of RuSi, with solid C favoured", "375 °C": "self-limited growth, off the film's composition, with solid C favoured", "400 °C": "self-limited growth, with solid C favoured", "425 to 475 °C": "self-limited growth", "500 to 650 °C": "self-limited growth, off the film's composition"}}, "one_simulated_cycle": {"about": "Cycle 23 of rev-vdW-DF2's simulation at 400 °C, on each nm². Only the largest amounts are given.", "doses": [{"dose": "Ru(EtCp)2", "gases_given_off_less_taken_up": {"H2(g)": 1.2, "Ru(EtCp)2(g)": -0.43, "cyclo[C(CHCH3)CHCHCHCH](g)": 0.055}, "left_after_its_purge": {"Ru(cyclo[C(CHCH3)CHCHCHCH])*": 0.65, "cyclo[C(CCH2)CCHCHCH]*": 0.51, "C*": 0.14, "C2*": 0.11, "CCHCHCHC*": 0.093, "cyclo[CCCHCHCH]*": 0.067}, "change_in_solids": {"RuSi(s)": 0.4, "Ru2Si3(s)": -0.13}}, {"dose": "SiCl4", "gases_given_off_less_taken_up": {"SiCl4(g)": -2.5, "SiCl2(g)": 2.0, "HCl(g)": 1.3, "cyclo[C(CHCH3)CHCHCHCH](g)": 0.034, "H2(g)": 0.027}, "left_after_its_purge": {"Cl*": 1.2, "SiCl3*": 0.91, "Ru(cyclo[C(CHCH3)CHCHCHCH])*": 0.42, "SiCl2*": 0.38, "cyclo[C(CCH2)CCHCHCH]*": 0.32}, "change_in_solids": {"RuSi(s)": 2.2, "Ru2Si3(s)": -1.0}}, {"dose": "H2", "gases_given_off_less_taken_up": {"H2(g)": -5.6, "HCl(g)": 4.8, "CH4(g)": 0.85, "C2H4(g)": 0.57, "C2H2(g)": 0.0055}, "left_after_its_purge": {"Ru(cyclo[C(CHCH3)CHCHCHCH])*": 0.35, "C*": 0.22, "CCHCHCHC*": 0.072}, "change_in_solids": {"RuSi(s)": -2.4, "Ru2Si3(s)": 1.2}}]}, "simulated_window_up_to_400_°C": {"rev-vdW-DF2": "none", "r²SCAN+rVV10": "none", "optB88-vdW": "none", "RPBE": "none", "agreement": "No functional has one.", "rev-vdW-DF2, if every adsorbate crowds every other": "none", "rev-vdW-DF2, if a metal atom can join or leave the film with one halogen, as at a kink": "none", "self-limited growth, without the window's other conditions": {"rev-vdW-DF2": "375 to 400 °C", "r²SCAN+rVV10": "375 to 400 °C", "optB88-vdW": "350 to 400 °C", "RPBE": "none"}}}